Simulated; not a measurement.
{"formula": "CoSi2", "space_group": "Cmce", "property": "Bader charges", "method": {"name": "r²SCAN, with Bader's analysis of the density", "program": "our DFT code", "known_error": "In our tests on over 100 crystals, our DFT code's and VASP's mean charges of an element differed by 0.01 e in the median, and by about 0.3 e at most, in perchlorates, where our DFT code's match a calculation with all the electrons."}, "notes": ["Sites are numbered by element in the order of the structure's list, and are given only where an element's atoms differ by 0.05 e or more.", "A Bader charge is not an oxidation state: in a salt it's usually smaller, and in an alloy it also counts how the atoms share the space.", "Our own script averages the atoms' charges, and gives any maximum of the density on a bond between two like atoms of a non-metal or metalloid to those atoms.", "Electrons between the atoms, as in an electride, count as an atom's unless the density has a maximum there.", "The remaining notes are on the crystal's structure and ground state.", "r²SCAN puts the magnetic metals Cr, Fe and Co too low in energy beside many of their compounds, so one that has been made can seem unstable, most of all where that element is among its competing phases."], "structure": {"cell": {"a": 10.325, "b": 5.329, "c": 5.329}, "sites": [["Co", "8d", 0.1187, 0, 0], ["Si", "8e", 0.25, 0.2459, 0.25], ["Si", "8f", 0, 0.1594, 0.3405]], "relaxed_in": "r²SCAN", "starting_structure": "a calculated one from the Alexandria database"}, "values": {"mean_charges_e": {"Co": -0.91, "Si": 0.46}, "charges_of_unlike_sites_e": {"Si1": 0.58, "Si2": 0.33}, "mean_basin_volumes_Å3": {"Co": 12.4, "Si": 12.1}}, "ground_state": {"method": "r²SCAN", "program": "our DFT code", "energy_above_hull_meV_per_atom": 61, "magnetic_order": "none"}, "notes_on_the_results": {"notes": ["The remaining notes are on the crystal's structure and ground state.", "The crystal lies 61 meV per atom above another structure of this formula, a measured one (COD 1008148) in space group Fm-3m."]}, "run_times": {"this_property": ["Our DFT code, r²SCAN single point with Bader charges (12 atoms, 640 k-points): 15 s on 16 vCPUs (AMD EPYC)."]}}